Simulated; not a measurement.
{"formula": "HgC12N6H8Br2", "space_group": "P-1", "property": "Seebeck coefficient against doping and temperature", "of": {"carriers": "electrons"}, "method": {"name": "Boltzmann equation at a constant relaxation time, on HSE06's bands with spin–orbit coupling, as our own script fitted them to its levels and r²SCAN's", "program": "The DFT code and BoltzTraP2 26.3.1", "known_error": "In our only tests with gaps over 1 eV in r²SCAN, on three oxides and TiCoSb, whose gaps reach 2.2 eV, it fell short of all 14 measured coefficients, typically by a third."}, "notes": ["BoltzTraP2 interpolated the bands from 186 k-points that symmetry leaves distinct, and misses further points near the edges by about 1 meV.", "Each mass is that of one parabolic band with as many electrons and the same conductivity or Seebeck coefficient.", "The values without an axis are for grains of all orientations side by side. In so low a symmetry the axes are the conductivity's principal ones, which are found anew at each doping and temperature.", "While one sign of carrier conducts, the coefficient depends on how the relaxation time changes with energy, and not on its length. The second set of values has scattering in proportion to the density of states, which in doped crystals missed measurements by more, nearly always falling short, and sometimes had the wrong sign.", "The highest power factor is sought among the dopings of 10¹⁷ to 10²¹ per cm³ that give the coefficient the carriers' own sign, and leave the Fermi level within 0.5 eV of the gap.", "Doping only moves the Fermi level in the static crystal's bands, which is crude at 10²¹ per cm³. Phonon drag and polarons are left out, and whether the crystal can be so doped or so heated isn't calculated.", "The remaining notes are on the crystal's structure and ground state.", "The gap in r²SCAN+rVV10 is typically 20 to 30% too narrow, by our tests."], "structure": {"cell": {"a": 7.424, "b": 7.664, "c": 7.414, "alpha": 114.87, "beta": 92.88, "gamma": 109.2}, "sites": [["Hg", "1a", 0, 0, 0], ["C", "2i", 0.1505, 0.5072, 0.4194], ["C", "2i", 0.3263, 0.5156, 0.3344], ["C", "2i", 0.3436, 0.486, 0.8101], ["C", "2i", 0.3441, 0.2986, 0.6652], ["C", "2i", 0.4886, 0.703, 0.4099], ["C", "2i", 0.4871, 0.3349, 0.1221], ["N", "2i", 0.0037, 0.3211, 0.3566], ["N", "2i", 0.1489, 0.6869, 0.5625], ["N", "2i", 0.3252, 0.3353, 0.1908], ["H", "2i", 0.216, 0.4944, 0.8724], ["H", "2i", 0.2153, 0.1555, 0.6087], ["H", "2i", 0.4844, 0.8446, 0.5277], ["H", "2i", 0.482, 0.1858, 0.0073], ["Br", "2i", 0.1383, 0.8291, 0.1652]], "relaxed_in": "r²SCAN+rVV10", "starting_structure": "a measured one from the Crystallography Open Database"}, "values": {"net_doping_per_cm3": [1e+18, 1e+19, 1e+20, 1e+21], "seebeck_coefficient_microvolt_per_K": {"300 K": [-648, -450, -252, -66], "600 K": [-698, -500, -301, -99], "900 K": [-722, -523, -324, -119]}, "seebeck_coefficient_with_scattering_by_density_of_states_microvolt_per_K": {"300 K": [-622, -423, -227, -40], "600 K": [-675, -477, -278, -77], "900 K": [-704, -506, -307, -104]}, "seebeck_coefficient_by_axis_microvolt_per_K": {"best conducting": {"300 K": [-651, -452, -255, -70], "600 K": [-701, -502, -304, -101], "900 K": [-724, -526, -326, -122]}, "second": {"300 K": [-642, -444, -245, -55], "600 K": [-692, -494, -295, -94], "900 K": [-716, -517, -318, -113]}, "third": {"300 K": [-646, -448, -251, -63], "600 K": [-696, -497, -298, -95], "900 K": [-719, -520, -321, -116]}}, "conductivity_over_relaxation_time_1e18_per_ohm_m_s": {"300 K": [0.011, 0.11, 1.1, 8.3], "600 K": [0.0081, 0.081, 0.79, 6.2], "900 K": [0.006, 0.06, 0.58, 4.7]}, "conductivity_over_relaxation_time_by_axis_1e18_per_ohm_m_s": {"best conducting": {"300 K": [0.022, 0.22, 2.2, 17], "600 K": [0.017, 0.17, 1.6, 13], "900 K": [0.012, 0.12, 1.2, 9.8]}, "second": {"300 K": [0.0098, 0.098, 0.95, 6.6], "600 K": [0.0068, 0.068, 0.66, 4.9], "900 K": [0.0049, 0.049, 0.47, 3.7]}, "third": {"300 K": [0.0014, 0.014, 0.14, 1.0], "600 K": [0.001, 0.01, 0.098, 0.75], "900 K": [0.00073, 0.0073, 0.071, 0.56]}}, "fermi_level_above_the_conduction_band_bottom_eV": {"300 K": [-0.14, -0.08, -0.02, 0.08], "600 K": [-0.33, -0.21, -0.09, 0.06], "900 K": [-0.54, -0.36, -0.18, 0.03]}, "conductivity_mass_in_electron_masses": {"300 K": [2.5, 2.5, 2.6, 3.4], "600 K": [3.5, 3.5, 3.6, 4.5], "900 K": [4.7, 4.7, 4.8, 6.0]}, "seebeck_mass_in_electron_masses": {"300 K": [3.3, 3.3, 3.2, 2.2], "600 K": [2.4, 2.4, 2.4, 1.8], "900 K": [2.0, 1.9, 1.9, 1.5]}, "highest_power_factor_over_relaxation_time_1e10_W_per_m_K2_s": {"300 K": 8.0, "600 K": 9.6, "900 K": 8.9}, "doping_at_that_power_factor_per_cm3": {"300 K": 2e+20, "600 K": 4e+20, "900 K": 4e+20}, "seebeck_coefficient_at_that_power_factor_microvolt_per_K": {"300 K": -180, "600 K": -191, "900 K": -200}, "gap_of_these_bands_eV": 2.51}, "ground_state": {"method": "r²SCAN+rVV10", "program": "dft", "energy_above_hull_meV_per_atom": 337, "magnetic_order": "none"}, "notes_on_the_results": {"notes": ["The bands are r²SCAN's, corrected by a fit to HSE06's own levels at 52 k-points. Near the edges the fit misses a point that is left out of it by about 10 meV, on average.", "The bands have a gap of 2.51 eV, against a gap of 1.35 eV in r²SCAN with spin–orbit coupling.", "Within 0.3 eV of their bottom, the conduction bands have minima at the zone-boundary point k = (0.5, −0.5, 0) (one valley). Here k is in the reciprocal axes of the conventional cell. Valleys with a barrier of under 15 meV between them count as one.", "The remaining notes are on the crystal's structure and ground state.", "Its volume ends 6% smaller and its cell's c ends 6% shorter than in the measured structure from which it began. The calculation leaves out thermal and zero-point expansion."]}, "run_times": {"this_property": ["r²SCAN single point (29 atoms, 3×3×3 k-mesh): 17 s on 4 vCPUs (AMD EPYC).", "r²SCAN single point (29 atoms, 120 k-points): 12 s on 16 vCPUs (AMD EPYC).", "r²SCAN single point with band energies, 2 runs (29 atoms, 3×3×3 k-mesh): 6 s (bands at 8 k-points) and 15 s (bands at 124 k-points) on 16 vCPUs (AMD EPYC).", "r²SCAN+SOC single point with band energies, 5 runs (29 atoms, 3×3×3 k-mesh): from 9 s (bands at 18 k-points) to 56 s (bands at 85 k-points) on 16 vCPUs, summing to 2.0 min.", "Gaussian-process model of a hybrid's correction to the bands, 4 runs: 2 s each on 4 vCPUs (Intel Xeon), summing to 8 s.", "HSE06+SOC single point with band energies, 3 runs (29 atoms, 18 k-points, light settings): from 73 s (bands at 12 k-points) to 5.5 min (bands at 18 k-points) on 16 vCPUs, summing to 11 min.", "BoltzTraP2, band interpolation and Boltzmann transport (29 atoms, 9 bands, 186 irreducible k-points): 5 s on 4 vCPUs (Intel Xeon).", "BoltzTraP2, band interpolation and search for valleys (29 atoms, 9 bands, 186 irreducible k-points): 3 s on 4 vCPUs (Intel Xeon).", "Together these used 3.6 vCPU-hours."]}}